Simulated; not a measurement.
{"formula": "NiPdSi2", "space_group": "P2_1/m", "property": "lattice thermal conductivity", "of": {"temperature_K": 300}, "method": {"name": "the phonons' Boltzmann equation with three-phonon, four-phonon and isotope scattering but none by electrons, and wave-like tunnelling between branches, on forces from r²SCAN", "program": "The DFT code, phono3py 4.13 and FourPhonon 1.3, with our own scripts for the force constants", "known_error": "In our test on six metals, against the lattice's part in published calculations that have the electrons' scattering, three came within 15% and three were about 2 to 4 times too high, and four carbides and nitrides that we checked for their high values were 4 to 9 times too high."}, "notes": ["The conductivity is the ordered model's. Scattering by disorder is left out, so the disordered alloy's may be several times lower, above all where it mixes unlike masses.", "The conductivity is a mean over directions, for the perfect lattice as it is at 0 K, whether or not that survives to this temperature.", "The force constants were fitted to the forces in 178 randomly displaced supercells, without the long-range forces of Born charges, which need a gap.", "In r²SCAN the crystal has no gap, or one of under 0.1 eV. Heat that electrons carry, which is most of a good metal's, is left out, and so is their scattering of phonons. In our test, InAs, InSb and black phosphorus, whose calculated gaps are under 0.1 eV, came within 13% of their measured conductivities. Cu, TiC and θ-TaN came within 15% of the lattice's part in published calculations that have that scattering, but W was 4 times as high. Al was about 2 to 3.5 times as high as published even without it. TiN, HfN, TaC and NbC, which were checked for their high values, were 4 to 9 times as high as published lattice parts.", "The strongest bonds set the cubic forces' share, which says little of a loosely held atom.", "The carriers' medians are weighted by the heat that each mode carries, and that of the free path needn't be the product of the other two. These medians follow whichever modes still carry the heat, so more scattering can raise them.", "Branches are counted from the lowest at each wavevector.", "The phonons' mesh has 1,215 wavevectors, and a listed mode's share of the heat is that of all its equivalent wavevectors together. The modes nearest Γ also stand for the longer waves that the mesh misses, so their shares, and those of the lowest frequencies, depend on the mesh.", "Tunnelling between branches is in the conductivity, and is left out of the shares of the heat and of the medians. Tunnelling isn't calculated again for any figure in grains, with one isotope or without four-phonon scattering.", "The grains' walls are taken to scatter every phonon.", "The heat capacity and the diffusivity too are the vibrations' alone.", "The supercells' electrons are smeared by 0.2 eV, which weakens any anomaly that comes from the Fermi surface.", "Wavevectors q are in the reciprocal axes of the conventional cell."], "caution": "The crystal's structure or ground state is in some doubt; see the notes after the results.", "structure": {"cell": {"a": 5.359, "b": 3.41, "c": 5.86, "beta": 90.45}, "sites": [["Ni", "2e", 0.0071, 0.25, 0.3098], ["Pd", "2e", 0.5031, 0.25, 0.1958], ["Si", "2e", 0.1587, 0.25, 0.9208], ["Si", "2e", 0.704, 0.25, 0.578]], "relaxed_in": "r²SCAN", "starting_structure": "an ordered model of a disordered alloy, made by putting other elements into a structure from the Materials Project or the Crystallography Open Database and relaxing it with the learned potential PET-OMat"}, "values": {"conductivity_W_per_m_K": 6.1, "conductivity_by_axis_W_per_m_K": {"a": 6.3, "b": 5.5, "c": 6.4}, "isotopically_pure_conductivity_W_per_m_K": 6.2, "conductivity_in_100_nm_grains_W_per_m_K": 4.0, "lattice_thermal_diffusivity_mm2_per_s": 2.2, "isochoric_heat_capacity_MJ_per_m3_K": 2.76, "heat_carriers": {"median_free_path_nm": 38, "median_speed_km_per_s": 3.1, "median_lifetime_ps": 10, "percent_of_heat_capacity_that_carries_half_the_heat": 0.73}, "frequency_below_which_heat_is_carried_cm-1": {"50%": 68, "90%": 150}, "percent_of_heat_by_frequency_cm-1": {"0 to 40": 24, "40 to 60": 19, "60 to 80": 18, "80 to 100": 16, "100 to 120": 7, "120 to 140": 5, "140 to 160": 4, "160 to 180": 3, "180 to 200": 1, "over 200": 4}, "percent_of_heat_by_branch": {"1": 26, "2": 23, "3": 33, "4": 4, "5": 2, "6": 1, "7 to 24": 11}, "modes_that_carry_the_most_heat": [{"branch": 3, "at": "q = (1/9, 0, 0)", "equivalent_wavevectors": 2, "frequency_cm-1": 43, "speed_km_per_s": 6.0, "lifetime_ps": 53, "percent_of_heat": 4.0}, {"branch": 3, "at": "q = (0, 1/15, 0)", "equivalent_wavevectors": 2, "frequency_cm-1": 37, "speed_km_per_s": 5.4, "lifetime_ps": 67, "percent_of_heat": 3.8}, {"branch": 3, "at": "q = (0, 0, 1/9)", "equivalent_wavevectors": 2, "frequency_cm-1": 38, "speed_km_per_s": 5.9, "lifetime_ps": 52, "percent_of_heat": 3.3}, {"branch": 3, "at": "q = (1/9, 1/15, 0)", "equivalent_wavevectors": 4, "frequency_cm-1": 60, "speed_km_per_s": 5.9, "lifetime_ps": 17, "percent_of_heat": 2.0}, {"branch": 3, "at": "q = (0, 1/15, 1/9)", "equivalent_wavevectors": 4, "frequency_cm-1": 55, "speed_km_per_s": 5.8, "lifetime_ps": 18, "percent_of_heat": 2.0}, {"branch": 2, "at": "q = (1/9, 0, 0)", "equivalent_wavevectors": 2, "frequency_cm-1": 28, "speed_km_per_s": 4.0, "lifetime_ps": 48, "percent_of_heat": 1.6}, {"branch": 2, "at": "q = (0, 0, 1/9)", "equivalent_wavevectors": 2, "frequency_cm-1": 26, "speed_km_per_s": 4.0, "lifetime_ps": 52, "percent_of_heat": 1.6}, {"branch": 3, "at": "q = (1/9, 0, −1/9)", "equivalent_wavevectors": 2, "frequency_cm-1": 61, "speed_km_per_s": 6.1, "lifetime_ps": 24, "percent_of_heat": 1.5}], "heat_capacity_weighted_anharmonic_linewidth_percent_of_frequency": 1.5, "cubic_forces_at_classical_thermal_displacements_percent_of_harmonic": 18, "four_phonon_percent_of_heat_carrying_phonons_scattering": 4, "tunnelling_percent_of_conductivity": 2}, "ground_state": {"method": "r²SCAN", "program": "dft", "energy_above_hull_meV_per_atom": 38, "magnetic_order": "none"}, "notes_on_the_results": {"notes": ["The conductivity would be 4% higher without four-phonon scattering, and unchanged in the relaxation-time approximation.", "Our own correction for the longest sound waves, which phono3py's mesh samples poorly, gives 14% of the conductivity.", "A separate calculation of its harmonic spectrum, by frozen waves, found no imaginary mode at its own wavevectors.", "The remaining notes are on the crystal's structure and ground state.", "Another structure of this formula, one from the Materials Project in space group Pmc2_1, lies 9 meV per atom below the crystal."]}, "run_times": {"this_property": ["Drawing of randomly displaced supercells: 1 s on 4 vCPUs (AMD EPYC).", "r²SCAN single point, 182 runs: from 9 s (24 atoms, 48 k-points) to 75 s (40 atoms, 64 k-points) on 16 vCPUs, summing to 63 min.", "phono3py and FourPhonon, phonon Boltzmann transport with three-phonon scattering and randomly sampled four-phonon processes, after a fit of force constants to given forces (8 atoms, 1,215 three-phonon q-points): 7.5 min on 16 vCPUs (AMD EPYC).", "Together these used 19 vCPU-hours."]}}